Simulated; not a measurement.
{"material": "amorphous SiO₂/largely crystalline HfO₂ with an oxide layer of 75% Sn and 25% Ce", "family": "dipole layers between amorphous silica and largely crystalline hafnia", "design": {"dopant": "Sn", "codopant": "Ce", "share": 25}, "added_cations_1e14_per_cm2": {"Ce": 1.81, "Sn": 5.44}, "method": "Learned potentials made this structure. NEP89 quenched the two films, and PET-MAD relaxed them, and then, with every mass set to 25 u, melted the middle of the stack at 5000 K, held it at 3200 K for 4.5 ps, cooled it to 1400 K in 9 ps and then to 100 K, and relaxed it. r²SCAN at 500 eV (PAW, Γ point, dipole correction) then relaxed it for up to 12 steps, towards 0.12 eV/Å. Atoms tagged 0 stayed where the potentials put them, and those tagged 2 moved as one body. The undoped stacks' and crystalline oxides' values were calculated beforehand in the DFT code, with the same PAW files. A threshold shift is the vacuum step of a blank, which is the same stack with a layer of HfO₂, less this stack's.", "check_against_measurements": "This method missed its check: for six elements, differences between mean shifts were 0.32 V off, where 0.25 was allowed and predicting no change gives 0.44. That supports a large change's direction, and not its size. The other quantities are unchecked. No measured shift was compared for Ce. No measured shift was compared for Sn.", "limits": "There is no silicon channel, gate metal or fixed charge, and the layer was put at the interface by hand. The potentials have no explicit long-range electrostatics. PET-MAD's energies favour large dipoles more than r²SCAN's do, so it probably exaggerates differences between layers. The slab's free faces can set its gap. The melt's height is fixed by an assumed volume for each oxide, which the added thickness mostly repeats.", "note": "This is one small glass. Its step scatters from glass to glass by 0.6 to 1.2 V, depending on the layer, so only the mean of many is a prediction. A state's shares are as the DFT code divides it among the atoms, and another division would give other shares.", "zero_of_the_shifts": "The blank only adds HfO₂ to HfO₂, which should shift nothing, yet its vacuum step lies 0.26 ± 0.05 V from that of the stack with no layer, for an unknown cause. So the zero of these shifts is unsure by about that much, and those from the blank were mostly more negative than the measured ones. This layer's mean shift is negative from the blank and positive from the stack with no layer, so the calculation doesn't show which way it moves a threshold.", "threshold_shift_of_all_cells_V": {"mean": -0.17, "standard_error": 0.061, "cells": 120, "mean_from_the_stack_with_no_layer": 0.108}, "r2SCAN": {"vacuum_step_hafnia_less_silica_eV": -1.287, "slab_gap_eV": 1.574, "highest_filled_state_shares": {"O": 0.95, "Si": 0.0, "Hf": 0.04, "Sn": 0.0, "Ce": 0.0}, "lowest_empty_state_shares": {"O": 0.05, "Si": 0.0, "Hf": 0.0, "Sn": 0.0, "Ce": 0.94}, "threshold_shift_V": 0.057, "largest_force_left_eV_per_angstrom": 0.225, "dopants": {"Ce": {"effective_coordination_number": 4.9, "oxygen_bond_angstrom": 2.235, "share_of_its_oxygens_on_Si": 0.0, "share_of_its_oxygens_on_Hf": 0.92}, "Sn": {"effective_coordination_number": 4.8, "oxygen_bond_angstrom": 2.042, "share_of_its_oxygens_on_Si": 0.13, "share_of_its_oxygens_on_Hf": 0.74}}, "Si_O_Si_bridges": 47, "oxygens_on_one_Si": 3, "O_O_bonds": 0}, "structure_from_the_learned_potentials": {"cell_angstrom": [10.5, 10.5, 29.0], "elements": "O Si O O Si Si O O O O O Si O Si O Si O O Si O O O O Si Si O Si O Si O Si O O O Si Si O O Si O O O Si O Si O Si Si Si O O O Si Si O O O Si O O O O O O O Si O O O O O O O O O Hf Hf O O O O O O O O Hf O O O O O O O Hf O O O O O O Hf Hf O O O O Hf O Hf Hf O O O Hf Hf O O O O Hf O O O Hf O Hf O O O Hf Hf Hf O Hf O Hf O Hf Hf Hf Hf O O Hf O O Sn Sn O O Sn O O O O Ce Sn O Sn O Ce O Sn O O O O O", "tags": "100000110010011000101101101111001010101110010001001100001110001000001010212211122222122112221212211112211111122111121221112122222222221111221111111111111111111111111111", "positions_angstrom": [[8.406, 9.478, 9.449], [5.124, 1.172, 6.045], [5.323, 3.706, 8.383], [8.865, 1.651, 5.748], [7.66, 2.62, 6.267], [10.136, 1.412, 6.718], [7.532, 1.624, 12.284], [3.712, 0.52, 10.181], [8.237, 4.099, 6.014], [4.528, 6.225, 8.389], [2.894, 7.846, 11.943], [8.641, 9.618, 7.875], [7.549, 8.554, 5.023], [3.461, 1.01, 11.724], [2.993, 2.546, 11.746], [0.167, 6.698, 8.409], [8.772, 8.165, 7.173], [3.753, 8.69, 8.85], [2.892, 9.996, 9.224], [9.89, 0.076, 7.596], [9.873, 4.33, 9.899], [4.946, 1.043, 12.39], [0.75, 8.021, 7.613], [9.808, 7.578, 11.357], [1.846, 9.065, 11.734], [2.434, 0.303, 7.909], [7.289, 8.788, 10.395], [8.214, 7.986, 11.5], [2.292, 3.557, 10.718], [3.315, 4.393, 9.801], [5.025, 7.752, 8.434], [9.002, 6.321, 5.204], [6.184, 1.819, 10.102], [10.246, 2.674, 7.747], [9.057, 2.143, 12.071], [6.013, 2.256, 8.58], [9.842, 1.55, 13.368], [3.163, 4.462, 6.986], [10.325, 2.828, 9.395], [1.284, 4.47, 11.612], [6.521, 9.912, 11.229], [3.552, 1.296, 5.665], [1.809, 5.321, 6.683], [2.39, 10.484, 12.391], [9.44, 5.14, 6.233], [1.423, 5.681, 8.236], [2.34, 0.419, 6.299], [10.188, 4.702, 11.478], [8.935, 7.883, 5.564], [7.305, 10.165, 7.15], [1.686, 9.429, 10.136], [10.352, 5.998, 17.998], [4.047, 4.688, 8.378], [1.264, 8.144, 6.064], [5.156, 1.198, 7.683], [0.493, 4.634, 5.963], [6.243, 7.91, 9.534], [6.278, 0.988, 11.487], [9.562, 1.844, 10.518], [9.471, 5.82, 7.71], [0.996, 1.225, 5.893], [10.416, 8.448, 5.16], [9.87, 6.15, 12.105], [2.024, 6.709, 5.817], [6.22, 2.295, 5.555], [6.49, 9.203, 6.102], [7.465, 2.416, 7.871], [5.609, 8.139, 6.958], [10.226, 7.235, 9.841], [2.268, 9.375, 5.776], [1.402, 2.652, 9.695], [5.518, 10.246, 5.368], [4.482, 5.024, 23.927], [1.627, 4.889, 16.394], [6.966, 10.272, 22.159], [8.441, 3.273, 23.546], [10.052, 6.647, 19.847], [3.467, 4.664, 19.293], [1.974, 6.689, 19.188], [1.716, 3.27, 22.16], [4.484, 8.522, 23.923], [6.963, 3.274, 22.164], [9.688, 3.281, 21.959], [4.484, 1.523, 23.924], [9.868, 7.335, 15.177], [5.851, 5.024, 22.454], [4.441, 10.275, 21.966], [2.489, 0.293, 18.692], [7.198, 2.245, 15.821], [1.716, 6.77, 22.162], [2.042, 1.518, 23.974], [9.736, 1.525, 23.912], [7.083, 10.178, 18.784], [0.603, 5.02, 22.445], [9.194, 9.926, 14.991], [7.296, 8.524, 23.975], [2.041, 5.017, 23.975], [7.517, 6.018, 17.518], [5.194, 8.1, 14.316], [5.529, 1.733, 20.294], [7.294, 1.471, 17.878], [0.606, 8.519, 22.443], [4.438, 6.775, 21.968], [8.47, 7.994, 19.614], [9.093, 4.105, 15.744], [0.38, 1.706, 20.29], [8.918, 10.003, 19.914], [5.716, 5.243, 20.197], [6.962, 6.661, 19.259], [0.606, 1.519, 22.442], [7.297, 1.522, 23.974], [0.353, 8.493, 20.383], [5.064, 7.139, 18.268], [0.634, 9.218, 15.506], [1.64, 8.925, 18.846], [2.042, 8.521, 23.974], [3.437, 5.246, 13.689], [6.965, 6.772, 22.164], [1.719, 10.27, 22.157], [0.641, 1.479, 18.29], [9.244, 1.376, 17.111], [5.828, 8.294, 20.371], [9.734, 5.025, 23.92], [9.212, 3.415, 19.943], [9.736, 8.521, 23.915], [8.442, 6.771, 23.547], [4.436, 3.278, 21.969], [9.689, 6.774, 21.958], [7.294, 5.022, 23.977], [3.187, 3.269, 23.553], [8.442, 10.271, 23.544], [5.853, 1.522, 22.452], [9.692, 10.273, 21.958], [3.188, 10.269, 23.55], [10.365, 3.399, 18.329], [5.099, 3.418, 19.107], [3.332, 8.649, 19.928], [3.929, 6.678, 19.878], [3.188, 6.769, 23.553], [5.854, 8.523, 22.452], [4.931, 8.098, 16.424], [8.44, 5.33, 20.02], [0.472, 4.839, 20.345], [1.574, 4.642, 18.494], [10.33, 10.073, 18.579], [0.271, 8.658, 12.072], [3.285, 1.227, 16.786], [8.955, 1.43, 15.143], [3.664, 6.631, 15.879], [2.011, 8.549, 14.353], [3.551, 4.557, 15.564], [2.316, 2.721, 17.966], [3.482, 2.571, 15.331], [1.255, 8.27, 17.069], [4.17, 9.844, 16.889], [7.622, 7.816, 14.566], [3.424, 7.238, 13.797], [5.144, 4.306, 16.918], [7.134, 4.436, 16.348], [8.419, 1.542, 19.67], [4.848, 10.197, 19.534], [7.083, 5.88, 14.852], [10.259, 5.652, 16.081], [9.189, 3.743, 12.303], [1.344, 0.551, 16.282], [6.882, 8.51, 16.292], [7.125, 3.411, 18.466], [5.083, 1.66, 17.863]]}, "structure_after_r2SCAN": {"cell_angstrom": [10.5, 10.5, 29.0], "elements": "O Si O O Si Si O O O O O Si O Si O Si O O Si O O O O Si Si O Si O Si O Si O O O Si Si O O Si O O O Si O Si O Si Si Si O O O Si Si O O O Si O O O O O O O Si O O O O O O O O O Hf Hf O O O O O O O O Hf O O O O O O O Hf O O O O O O Hf Hf O O O O Hf O Hf Hf O O O Hf Hf O O O O Hf O O O Hf O Hf O O O Hf Hf Hf O Hf O Hf O Hf Hf Hf Hf O O Hf O O Sn Sn O O Sn O O O O Ce Sn O Sn O Ce O Sn O O O O O", "tags": "100000110010011000101101101111001010101110010001001100001110001000001010212211122222122112221212211112211111122111121221112122222222221111221111111111111111111111111111", "positions_angstrom": [[8.396, 9.483, 9.45], [5.124, 1.172, 6.045], [5.323, 3.706, 8.383], [8.865, 1.651, 5.748], [7.66, 2.62, 6.267], [10.136, 1.412, 6.718], [7.586, 1.57, 12.26], [3.722, 0.525, 10.168], [8.237, 4.099, 6.014], [4.528, 6.225, 8.389], [2.938, 7.597, 11.511], [8.641, 9.618, 7.875], [7.549, 8.554, 5.023], [3.469, 0.961, 11.725], [2.871, 2.456, 11.754], [0.167, 6.698, 8.409], [8.772, 8.165, 7.173], [3.753, 8.69, 8.85], [2.864, 9.98, 9.252], [9.89, 0.076, 7.596], [9.83, 4.31, 9.858], [4.966, 1.108, 12.367], [0.75, 8.021, 7.613], [9.773, 7.551, 11.323], [1.928, 8.881, 11.824], [2.434, 0.303, 7.909], [7.266, 8.799, 10.376], [8.174, 7.954, 11.465], [2.296, 3.544, 10.726], [3.338, 4.366, 9.815], [5.025, 7.752, 8.434], [9.002, 6.321, 5.204], [6.217, 1.829, 10.098], [10.246, 2.674, 7.747], [9.116, 2.043, 11.937], [6.013, 2.256, 8.58], [9.972, 1.316, 13.1], [3.163, 4.462, 6.986], [10.325, 2.826, 9.358], [1.271, 4.517, 11.559], [6.496, 9.911, 11.217], [3.552, 1.296, 5.665], [1.809, 5.321, 6.683], [2.558, 10.322, 12.421], [9.44, 5.14, 6.233], [1.423, 5.681, 8.236], [2.34, 0.419, 6.299], [10.166, 4.663, 11.42], [8.935, 7.883, 5.564], [7.305, 10.165, 7.15], [1.701, 9.425, 10.219], [10.301, 5.546, 17.435], [4.047, 4.688, 8.378], [1.264, 8.144, 6.064], [5.156, 1.198, 7.683], [0.493, 4.634, 5.963], [6.238, 7.897, 9.532], [6.289, 0.993, 11.473], [9.522, 1.793, 10.372], [9.471, 5.82, 7.71], [0.996, 1.225, 5.893], [10.416, 8.448, 5.16], [9.747, 6.092, 12.032], [2.024, 6.709, 5.817], [6.22, 2.295, 5.555], [6.49, 9.203, 6.102], [7.465, 2.416, 7.871], [5.609, 8.139, 6.958], [10.197, 7.23, 9.821], [2.268, 9.375, 5.776], [1.391, 2.681, 9.683], [5.518, 10.246, 5.368], [4.409, 4.526, 23.357], [1.55, 4.406, 15.811], [6.893, 9.774, 21.59], [8.368, 2.775, 22.976], [9.956, 6.166, 19.291], [3.366, 4.194, 18.778], [1.916, 6.233, 18.584], [1.643, 2.772, 21.591], [4.411, 8.024, 23.354], [6.89, 2.776, 21.594], [9.615, 2.783, 21.389], [4.411, 1.025, 23.354], [9.797, 6.894, 14.715], [5.778, 4.526, 21.884], [4.368, 9.777, 21.397], [2.413, -0.21, 18.098], [7.099, 1.772, 15.358], [1.643, 6.272, 21.593], [1.969, 1.02, 23.404], [9.663, 1.027, 23.343], [6.979, 9.686, 18.259], [0.53, 4.522, 21.876], [9.111, 9.539, 14.536], [7.223, 8.026, 23.405], [1.968, 4.519, 23.406], [7.467, 5.522, 16.929], [5.197, 7.63, 13.8], [5.455, 1.23, 19.725], [7.17, 1.0, 17.409], [0.533, 8.021, 21.874], [4.364, 6.277, 21.398], [8.376, 7.504, 19.032], [9.019, 3.589, 15.248], [0.33, 1.196, 19.732], [8.85, 9.502, 19.354], [5.631, 4.77, 19.622], [6.878, 6.173, 18.668], [0.533, 1.021, 21.873], [7.224, 1.024, 23.404], [0.262, 8.003, 19.81], [4.962, 6.661, 17.688], [0.544, 8.81, 14.912], [1.552, 8.421, 18.254], [1.969, 8.023, 23.404], [3.556, 4.787, 13.119], [6.892, 6.274, 21.594], [1.646, 9.772, 21.588], [0.574, 0.998, 17.766], [9.137, 0.934, 16.689], [5.725, 7.777, 19.795], [9.662, 4.527, 23.35], [9.114, 2.937, 19.389], [9.663, 8.023, 23.345], [8.369, 6.273, 22.978], [4.363, 2.78, 21.399], [9.616, 6.276, 21.389], [7.221, 4.524, 23.407], [3.114, 2.771, 22.983], [8.369, 9.773, 22.974], [5.78, 1.024, 21.883], [9.619, 9.775, 21.389], [3.115, 9.771, 22.98], [10.3, 2.927, 17.8], [4.984, 2.946, 18.595], [3.227, 8.18, 19.388], [3.85, 6.216, 19.322], [3.115, 6.271, 22.983], [5.781, 8.025, 21.882], [4.834, 7.661, 15.885], [8.352, 4.85, 19.439], [0.395, 4.369, 19.778], [1.499, 4.175, 17.934], [10.26, 9.576, 18.009], [0.243, 8.597, 12.045], [3.199, 0.777, 16.229], [8.913, 1.031, 14.74], [3.542, 6.201, 15.287], [2.021, 8.253, 13.685], [3.49, 4.094, 14.997], [2.254, 2.249, 17.418], [3.385, 2.117, 14.775], [1.272, 7.866, 16.418], [4.11, 9.42, 16.294], [7.544, 7.276, 14.107], [3.448, 6.77, 13.242], [5.043, 3.856, 16.381], [7.036, 3.926, 15.804], [8.334, 1.043, 19.182], [4.748, 9.704, 18.989], [6.964, 5.3, 14.282], [10.169, 5.154, 15.535], [9.278, 3.624, 12.264], [1.239, 0.121, 15.7], [6.788, 8.001, 15.825], [7.021, 2.944, 17.979], [4.982, 1.209, 17.324]]}, "run_times": ["melt and quench of 2 cells with the learned potential PET-MAD, 64 runs (168 atoms): 2,030 to 7,468 s each on 4 vCPUs (AMD EPYC, Intel Xeon).", "r²SCAN relaxation, 128 runs (168 atoms): 374 to 7,427 s each on 16 vCPUs (AMD EPYC, Intel Xeon).", "HSE06 single point, 3 runs (168 atoms): 549 to 1,929 s each on 16 vCPUs (AMD EPYC, Intel Xeon)."]}